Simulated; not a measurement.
{"formula": "RhAuZn2", "space_group": "I4/mmm", "property": "orbital make-up of the electronic states", "method": {"name": "r²SCAN, with Löwdin's projections of the states", "program": "our DFT code", "known_error": "In our tests on 61 crystals, our DFT code and VASP agreed within 0.05 eV on a centre and 1 point on a share nine times in ten, but another choice of orbitals often changes a share by 10 to 60% of itself, and typically moves a centre by 0.1 eV, or by 0.3 for an early metal's d and 0.7 for a metal's p."}, "notes": ["Our DFT code projects the states on free atoms' orbitals, made orthogonal by Löwdin's method, and our own script averages over energy, so counts and shares are approximate.", "A shell's centre is the mean energy of the middle 80% of its filled states, over all its element's atoms, and its marks are the means around their 10% and 90% points. Its count includes its share of the bonds, so a formally empty shell has one too.", "In our tests against measurement (in arXiv:1505.05245 and arXiv:2007.11150), r²SCAN put the d states of Zn and Cd 1.6 to 3.2 eV too high.", "Energies are from the Fermi level, and states are counted down to −12 eV, or −17 for Zn 3d. A shell may have gaps between its marks, so its centre is a mean and needn't be a level. Weight in a distant band can pull a mark far out, and the centre too.", "Densities of states are of both spins, and are converged to about 5%, except beside narrow peaks and in dips. Those at the Fermi level are averaged over about 0.1 eV, so beside a steep edge they take in its tail.", "These states are calculated without spin–orbit coupling, which would split Au 5d."], "caution": "Some of these results are doubtful; see the notes after them.", "structure": {"cell": {"a": 4.077, "c": 6.872}, "sites": [["Rh", "2a", 0, 0, 0], ["Au", "2b", 0, 0, 0.5], ["Zn", "4d", 0, 0.5, 0.25]], "relaxed_in": "r²SCAN", "starting_structure": "a calculated one from the Open Quantum Materials Database"}, "values": {"filled_shells": {"Rh 4d": {"electrons_per_atom": 8.8, "centre_eV": -2.14, "lower_mark_eV": -5.1, "upper_mark_eV": -1.0}, "Au 5d": {"electrons_per_atom": 9.7, "centre_eV": -5.4, "lower_mark_eV": -7.4, "upper_mark_eV": -3.4}, "Zn 3d": {"electrons_per_atom": 10.0, "centre_eV": -7.55, "lower_mark_eV": -8.0, "upper_mark_eV": -6.4}}, "states_at_the_fermi_level_per_eV_per_atom": 0.22, "mean_states_per_eV_per_atom_in_ranges_from_the_fermi_level": {"−1.5 to 0 eV": 0.53, "−0.3 to 0 eV": 0.24, "0 to 0.3 eV": 0.22, "0 to 1.5 eV": 0.31}, "shares_at_the_fermi_level_percent": {"Rh 4d": 37, "Au 5d": 4, "Zn 3d": 2, "the rest": 57}, "states_at_the_fermi_level_per_eV_per_atom_of_its_element": {"Rh 4d": 0.33, "Au 5d": 0.036, "Zn 3d": 0.008}}, "ground_state": {"method": "r²SCAN", "program": "our DFT code", "energy_above_hull_meV_per_atom": 33, "magnetic_order": "none"}, "notes_on_the_results": {"notes": ["Within 1.5 eV of the Fermi level the density of states, per eV and atom and averaged over about 0.1 eV, is highest (1.40) at the lower end of that range. Within 1.5 eV of the Fermi level it is lowest (0.22) at +0.25 eV.", "The rest of the states lies in shells that aren't named, such as most elements' outer s, or in no orbital, as between the atoms. At the Fermi level it is so large that the named shells are a poor description. Most metals' empty p shells aren't projected on, so their neighbours' counts and shares take in part of that weight.", "The remaining notes are on the crystal's structure and ground state.", "The crystal lies 33 meV per atom above another structure of this formula, one from OQMD in space group P4/mmm."]}, "run_times": {"this_property": ["Our DFT code, r²SCAN single point with density of states (4 atoms, 10×10×10 k-mesh, 19×19×19 k-mesh for the density of states): 31 s on 4 vCPUs (Intel Xeon)."]}}